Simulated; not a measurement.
{"fragment": "Si2", "formula": "Si2", "face": "tetragonal MoSi₂(112)", "about": "Part of a survey of atoms and small clusters of C, B, Si and P, some with N or O, which a precursor or co-reactant might leave in the thermal atomic layer deposition of MoSi2 on itself. The slab was cut from the crystal at rev-vdW-DF2's lattice (a = 3.215, c = 7.867 Å), and is 8.3 Å thick, with its lowest 57% of atoms held and Si outermost. In rev-vdW-DF2 it had the lowest surface energy of 19 endings of 9 low-index faces that aren't polar, each in its smallest cell, at chemical potentials midway between those of the film's equilibria with its two neighbouring solids. In rev-vdW-DF2's tests of this slab with Cl, CO and an adatom, a finer k-mesh than the energies' moved an energy of adsorption by up to 0.02 eV (1.8%), a wider cell (where the site was the same) by 0.03 eV (2.3%), and more held layers by 0.09 eV (7.4%), where the percentages are of those energies' mean size. Its outer atoms shift off their symmetric places, in patterns that lie within 0.02 eV a cell of one another. The film is taken to be this form of the crystal, though it may grow in another, or be amorphous.", "method": "Plane-wave PAW DFT. rev-vdW-DF2 made the structures and vibrations, from starts that learned potentials proposed, and r²SCAN+rVV10, optB88-vdW and RPBE are single points on those structures. optB88-vdW is close kin to rev-vdW-DF2, so their agreement shows little, and RPBE has no dispersion, so it binds large fragments too weakly. A star marks what is adsorbed. Each fragment is alone in its cell on a clean face, where a film that grows is crowded and rough. Energies are electronic, with no zero-point energy unless they say so. The slab is Mo24Si60, with its lowest 48 atoms held, in a cell of 1.24 nm² by 22.5 Å, with a dipole correction. Its k-mesh is 2×2 shifted for structures and 3×3 for energies, which are extrapolated from a Gaussian smearing of 0.2 eV. Each energy had a search for lower electronic states. rev-vdW-DF2's also tested for a magnet, and the other methods have spin only where it found one. Free molecules and solids were relaxed in rev-vdW-DF2 too, in cells and meshes of their own, and each method has one cutoff for them and the slab. Atoms count as bonded within 1.22 times the sum of their covalent radii plus 0.1 Å, and hollows of different stacking aren't told apart. Wavenumbers are with the slab held still, so by the reduced mass the stretch of a bond to one of its atoms is too low, by up to about half where that atom is much the lighter.", "search": "The learned potential PET-MAD relaxed 40 starts, which were made by docking it at random sites. It then tried 16 changes to the lowest. Another learned potential relaxed 48 more starts. DFT relaxed 5 of the proposed structures.", "known_errors": ["Against 9 binding energies of H, O and small molecules on Ru, Rh and Ir, derived from measurements, the mean absolute error was 0.33 eV (29% of the mean size) in rev-vdW-DF2, 0.49 (43%) in r²SCAN+rVV10, 0.33 (29%) in optB88-vdW and 0.29 (25%) in RPBE. In rev-vdW-DF2, all of them were too strong. RPBE's error is mostly that of NH₃ and two alkanes, which it binds too weakly or not at all. In rev-vdW-DF2, 7 differences between them of over 0.2 eV (0.61 on average) were 25% off, and 100% had the right sign. So rev-vdW-DF2 missed our pass mark (0.2 eV and 25%, with differences under 50% off and 85% right in sign). Trends between faces are barely tested. No measured case had a halogen, a precursor or a large ligand, or was on Mo or a compound.", "No measured case had B, Si, P, a bare cluster or a C–C scission, and the error in an energy of formation grows with each atom.", "A random 75 early fragments were searched again, about three times as hard and from another seed. In rev-vdW-DF2 that found a state over 0.1 eV lower (3% of a mean formation energy) in 6 of them, by at most 0.8 eV. The larger ones among them had had about 50 to 65 starts on PET-MAD, where later ones have 112."], "first_starts_that_became_something_else_on_PET-MAD": {"2 Si*": 2}, "formation_energy_eV": {"reaction": "2 SiH4(g) → Si2* + 4 H2(g)", "rev-vdW-DF2": -0.43, "r²SCAN+rVV10": -0.23, "optB88-vdW": -0.22, "RPBE": 0.03, "range": "0.46 eV, 202% of their mean size (0.21 eV without RPBE)", "signs": "too near zero to tell"}, "formation_energy_per_atom_eV": {"rev-vdW-DF2": -0.21, "r²SCAN+rVV10": -0.11, "optB88-vdW": -0.11, "RPBE": 0.01}, "in_rev-vdW-DF2": {"bonded": "Si to 1 Mo and 2 Si (×2)", "bonds_to_the_slab_Å": {"Si1–Si(s)": [2.32, 2.33], "Si1–Mo(s)": [2.87], "Si2–Si(s)": [2.35, 2.67], "Si2–Mo(s)": [2.75]}, "own_bonds_Å": {"Si1–Si2": 2.41}, "bader_charge_e": 0.17, "bader_charges_e": {"Si1": 0.05, "Si2": 0.12}, "work_function_eV": {"clean": 4.58, "with_it": 4.79}, "d_band_centre_of_the_bonded_atoms_when_clean_eV": -0.28, "largest_move_of_a_slab_atom_Å": 0.48, "wavenumbers_cm-1": "126 171 248 280 292 356", "poses_and_their_eV_above_it_on_the_structures_mesh": [["Si to 1 Mo and 2 Si (×2)", 0.0], ["Si to 1 Mo and 3 Si; Si to 1 Mo and 2 Si", 0.17], ["Si to 1 Mo and 4 Si; Si to 1 Mo and 1 Si", 0.23], ["Si to 1 Mo and 3 Si; Si to 1 Mo and 2 Si", 0.25]], "structure_Å": "Si1 0.00 0.00 1.39; Si2 0.19 -2.40 1.33; Mo(s) -0.01 -1.29 -1.18; Si(s) -0.99 1.11 -0.40; Si(s) 1.95 0.17 0.12; Si(s) 2.28 -2.19 -0.33; Si(s) -1.80 -2.72 0.14"}, "doubts": ["Some of these results are doubtful; see the notes after them."], "notes_on_the_results": {"doubts": ["It moves distant atoms of the slab by up to 0.43 Å, so its energy may include a change of the face itself."]}, "run_times": ["a search for a fragment's poses with the learned potential PET-MAD (86 atoms): 150 s on 16 vCPUs (Intel Xeon).", "relaxations with a learned potential, and not DFT (86 atoms): 8 s on one shared H100.", "rev-vdW-DF2 relaxation of a slab, 6 runs (84 to 86 atoms): 23 to 160 s each on 16 vCPUs (AMD EPYC, Intel Xeon).", "rev-vdW-DF2 single point on a slab, with a search for lower electronic states, 3 runs (84 to 86 atoms): 14 to 253 s each on 16 vCPUs (AMD EPYC).", "r²SCAN+rVV10 single point on a slab, with a search for lower electronic states, 2 runs (84 to 86 atoms): 67 to 76 s each on 16 vCPUs (AMD EPYC).", "optB88-vdW single point on a slab, with a search for lower electronic states, 2 runs (84 to 86 atoms): 36 to 45 s each on 16 vCPUs (AMD EPYC, Intel Xeon).", "RPBE single point on a slab, with a search for lower electronic states, 2 runs (84 to 86 atoms): 15 to 77 s each on 16 vCPUs (AMD EPYC, Intel Xeon).", "rev-vdW-DF2 force constants of an adsorbate by finite differences in the DFT code (86 atoms): 119 s on 16 vCPUs (AMD EPYC)."]}